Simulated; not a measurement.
{"formula": "RbKC2", "space_group": "Pnma", "property": "relaxed structure and formation energy", "method": {"name": "r²SCAN", "program": "dft", "known_error": "On alloys and other crystals with few anions or none in our tests, it missed measured formation enthalpies by 0.05 eV per atom and volumes by 1.5% on average. Its competing phases and elements may have used any of our builds. Put on one zero, their energies agreed within 0.13 meV per atom in nine of ten, but about one magnetic run in fifty ended in another state."}, "notes": ["A learned potential took the relaxation's first steps, and DFT finished it. No distortion of lower symmetry was looked for, except any that an order of spins or orbitals brings, so the crystal may be unstable against one.", "The hull is built from a list of measured and predicted phases of these elements, in the same method. Most of those were relaxed by a learned potential and then loosely by DFT, which in a few left the potential's cell as it was.", "The formation energy is relative to bcc Rb, bcc K and graphite.", "Our list of phases has no other structure of this formula, so none was compared.", "The gap in r²SCAN is typically 20 to 30% too narrow, by our tests."], "values": {"formation_energy_eV_per_atom": 0.152, "energy_above_hull_meV_per_atom": 186, "cohesive_energy_eV_per_atom": 4.05, "band_gap_eV": 4.12, "gap_is_direct": false, "least_direct_gap_eV": 4.15, "density_g_per_cm3": 2.43, "volume_Å3_per_atom": 25.34, "magnetic_order": "none", "dimensions_of_bonding": 3, "is_polar": false, "nearest_neighbours_Å": {"C–C": 1.26, "K–C": 2.95, "Rb–C": 3.2}, "neighbours": {"Rb": "6 C (2 at 3.20, 2 at 3.27 and 2 at 3.41 Å)", "K": "6 C (2 at 2.95, 2 at 2.98 and 2 at 3.02 Å)", "C": "1 C at 1.26 Å, 3 K (1 at 2.95, 1 at 2.98 and 1 at 3.02 Å) and 3 Rb (1 at 3.20, 1 at 3.27 and 1 at 3.41 Å)"}, "shortest_distances_of_other_pairs_Å": {"Rb–K": 3.78, "K–K": 3.97}, "lowest_mixture_of_other_formulas": [{"formula": "RbC8", "space_group": "Fddd", "share_of_atoms": 0.562, "formation_energy_eV_per_atom": -0.06, "structure_is_from": "the Materials Project"}, {"formula": "K", "share_of_atoms": 0.25}, {"formula": "Rb", "share_of_atoms": 0.188}], "energy_above_that_mixture_meV_per_atom": 186}, "structure": {"cell": {"a": 7.84, "b": 5.776, "c": 8.954}, "sites": [["Rb", "4c", 0.0257, 0.25, 0.1787], ["K", "4c", 0.1393, 0.25, 0.5902], ["C", "8d", 0.2367, 0.6411, 0.3967]], "relaxed_in": "r²SCAN", "before_relaxation": {"source": "a calculated one from the Materials Cloud three-dimensional crystals database, as copied in the data set Massive Atomic Diversity", "space_group": "Pnma", "cell": {"a": 7.749, "b": 5.698, "c": 8.916}, "sites": [["Rb", "4c", 0.0291, 0.25, 0.175], ["K", "4c", 0.1381, 0.25, 0.5878], ["C", "8d", 0.2379, 0.6389, 0.3929]]}}, "notes_on_the_results": {"notes": ["No moments survive from a start with parallel spins.", "The band gap is indirect, from a point near k = (0, 0.4, 0) to a point near k = (0, 0.5, 0.33). At their nearest, the two edges' k-points lie 0.26 Å⁻¹ apart. The least direct gap lies at a point near k = (0, 0.48, 0.34). Here k is in the reciprocal axes of the conventional cell."]}, "run_times": {"relaxation_and_ground_state": ["r²SCAN single point, 2 runs (16 atoms): 16 s (24 k-points, spin-polarised) and 19 s (120 k-points) on 4 vCPUs (AMD EPYC).", "r²SCAN relaxation (16 atoms, 24 k-points, 5 steps): 19 s on 4 vCPUs (AMD EPYC).", "r²SCAN single point with band energies, 2 runs (16 atoms, 24 k-points): 7 s (bands at 34 k-points) and 11 s (bands at 56 k-points) on 16 vCPUs (AMD EPYC).", "r²SCAN single point with band energies (16 atoms, 24 k-points, bands at 25 k-points): 16 s on 4 vCPUs (AMD EPYC).", "Together these used 9.5 vCPU-minutes."]}}